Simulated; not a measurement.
{"formula": "C2H3CuO2", "space_group": "P2_1/m", "property": "relaxed structure and formation energy", "method": {"name": "r²SCAN+rVV10", "program": "dft", "known_error": "On molecular and organic crystals with hydrogen in our tests, none with a Hubbard U, it put 14 formation energies 0.1 eV per atom below their measured enthalpies, and made volumes 5% too small, on average. Its competing phases and elements may have used any of our builds. Put on one zero, their energies agreed within 0.13 meV per atom in nine of ten, but about one magnetic run in fifty ended in another state."}, "notes": ["The hull is built from a list of measured and predicted phases of these elements, in the same method. Most of those were relaxed by a learned potential and then loosely by DFT, which in a few left the potential's cell as it was.", "In our tests the cohesive energies of 22 transition metals missed by 0.4 eV per atom on average, and a compound carries its elements' errors in proportion.", "The formation energy leaves out zero-point energy, which matters with so much hydrogen.", "An organic compound can lie far above the hull and still keep, since its bonds change only over high barriers.", "The groups are judged by their atoms' distances, and leave out bonds to metals.", "A label such as Cu1 counts that element's sites, in the structure's order.", "The formation energy is relative to fcc Cu, H₂ molecules, graphite and O₂ molecules.", "Our list of phases has no other structure of this formula, so none was compared.", "r²SCAN binds monovalent Cu in oxides too weakly against divalent Cu and the metal, by about 0.1 eV for each Cu atom in our test against measurement. So it makes Cu₂O unstable against CuO and Cu, though the real one is stable.", "r²SCAN+rVV10 puts Cu's and Ag's filled d levels too high, so such a compound's gap is typically 0.6 to 1.1 eV too narrow, and can close."], "values": {"formation_energy_eV_per_atom": -0.577, "energy_above_hull_meV_per_atom": 153, "cohesive_energy_eV_per_atom": 4.61, "band_gap_eV": 1.42, "gap_is_direct": false, "least_direct_gap_eV": 1.82, "density_g_per_cm3": 2.8, "volume_Å3_per_atom": 9.09, "magnetic_order": "none", "covalent_groups_of_non_metals_per_formula_unit": {"C2H3O2": 1}, "dimensions_of_bonding": 1, "is_polar": false, "nearest_neighbours_Å": {"H–C": 1.09, "C–O": 1.26, "Cu–O": 1.87}, "neighbours": {"Cu1 and Cu2": "3 O (2 at 1.87 to 1.95 and 1 at 2.22 to 2.30 Å, the nearest two 171 to 177° apart) and 1 Cu at 2.45 Å [CuO₃, flat, with angles of 78 to 177°]", "H1, H2, H3 and H4": "1 C at 1.09 Å", "C1 and C4": "2 O at 1.26 to 1.28 Å (124° apart) and 1 C at 1.50 Å", "C2 and C3": "3 H at 1.09 Å and 1 C at 1.50 Å", "O1 and O2": "1 C at 1.27 to 1.28 Å and 2 Cu (1 at 1.89 to 1.95 and 1 at 2.22 to 2.30 Å)", "O3 and O4": "1 C at 1.26 to 1.27 Å and 1 Cu at 1.87 to 1.93 Å (C–O–Cu 120°)"}, "lowest_mixture_of_other_formulas": [{"formula": "H2O", "space_group": "R-3", "share_of_atoms": 0.562, "formation_energy_eV_per_atom": -1.067, "structure_is_from": "the Materials Project"}, {"formula": "C", "share_of_atoms": 0.219}, {"formula": "Cu", "share_of_atoms": 0.125}, {"formula": "CO2", "space_group": "Pa-3", "share_of_atoms": 0.094, "formation_energy_eV_per_atom": -1.384, "structure_is_from": "the Materials Project"}], "energy_above_that_mixture_meV_per_atom": 153}, "measured": ["The calculation began from the structure of COD 4321693 (Cotton et al., Inorganic Chemistry, 2000, doi:10.1021/ic000663h).", "Measured: volume 9.88 Å³/atom (213 K, diffraction)."], "structure": {"cell": {"a": 5.136, "b": 5.762, "c": 9.839, "beta": 92.63}, "sites": [["Cu", "2e", 0.0875, 0.25, 0.0405], ["Cu", "2e", 0.6618, 0.25, 0.9171], ["H", "2e", 0.4051, 0.25, 0.6259], ["H", "2e", 0.6399, 0.25, 0.4188], ["H", "4f", 0.1264, 0.0977, 0.559], ["H", "4f", 0.3811, 0.0984, 0.3287], ["C", "2e", 0.0741, 0.25, 0.7518], ["C", "2e", 0.1938, 0.25, 0.6161], ["C", "2e", 0.5088, 0.25, 0.3289], ["C", "2e", 0.6546, 0.25, 0.2008], ["O", "2e", 0.2226, 0.25, 0.8585], ["O", "2e", 0.5145, 0.25, 0.0899], ["O", "2e", 0.8277, 0.25, 0.7517], ["O", "2e", 0.9, 0.25, 0.2057]], "relaxed_in": "r²SCAN+rVV10", "before_relaxation": {"source": "a measured one from the Crystallography Open Database", "space_group": "P2_1/m", "cell": {"a": 5.205, "b": 6.166, "c": 9.873, "beta": 93.58}, "sites": [["Cu", "2e", 0.0508, 0.25, 0.0545], ["Cu", "2e", 0.6092, 0.25, 0.9277], ["H", "2e", 0.3198, 0.25, 0.6377], ["H", "2e", 0.5944, 0.25, 0.4113], ["H", "4f", 0.0976, 0.112, 0.5991], ["H", "4f", 0.413, 0.1197, 0.3504], ["C", "2e", 0.024, 0.25, 0.7668], ["C", "2e", 0.1431, 0.25, 0.6331], ["C", "2e", 0.4923, 0.25, 0.3432], ["C", "2e", 0.6275, 0.25, 0.213], ["O", "2e", 0.1724, 0.25, 0.8738], ["O", "2e", 0.4835, 0.25, 0.1044], ["O", "2e", 0.7816, 0.25, 0.7675], ["O", "2e", 0.8721, 0.25, 0.2157]]}}, "notes_on_the_results": {"notes": ["DFT reaches this structure both by itself and after a learned potential has taken the relaxation's first steps. No distortion of lower symmetry was looked for, except any that an order of spins or orbitals brings, so the crystal may be unstable against one.", "Its volume ends 8% smaller and its cell's b ends 7% shorter than in the measured structure from which it began. The calculation leaves out thermal and zero-point expansion.", "Through its 3 O, each Cu shares an edge with 1 Cu. That count leaves out C.", "The strongest bonds, judged by their lengths, form chains, and the shortest contact between those is H–H at 2.04 Å. Between atoms other than H it is C–O at 2.91 Å.", "The relaxed crystal is itself among the listed phases, and the Materials Project or the COD lists a sample in its space group.", "No moments survive from a start with parallel spins.", "The band gap is indirect, from the zone-boundary point k = (0.5, 0, −0.5) to Γ. The least direct gap lies at Γ. Here k is in the reciprocal axes of the conventional cell."]}, "run_times": {"relaxation_and_ground_state": ["The learned potential PET-MAD, first guess at the structure, which DFT may not use (32 atoms): 24 s on 4 vCPUs (AMD EPYC).", "r²SCAN+rVV10 single point, 2 runs (32 atoms, 36 k-points, spin-polarised): 9 to 12 s each on 16 vCPUs (AMD EPYC).", "r²SCAN+rVV10 relaxation, 4 runs (32 atoms): from 14 s (24 k-points, 8 steps) to 19 s (36 k-points, 12 steps) on 16 vCPUs (AMD EPYC), summing to 64 s.", "r²SCAN+rVV10 single point with band energies, 2 runs (32 atoms, 36 k-points): 8 s (bands at 20 k-points) and 15 s (bands at 93 k-points) on 16 vCPUs (AMD EPYC).", "Together these used 30 vCPU-minutes."]}}